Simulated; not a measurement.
{"formula": "La3Cu3As4", "space_group": "I-43d", "property": "orbital make-up of the electronic states", "method": {"name": "r²SCAN, with Löwdin's projections of the states", "program": "our DFT code", "known_error": "In our tests on 61 crystals, our DFT code and VASP agreed within 0.05 eV on a centre and 1 point on a share nine times in ten, but another choice of orbitals often changes a share by 10 to 60% of itself, and typically moves a centre by 0.1 eV, or by 0.3 for an early metal's d and 0.7 for a metal's p."}, "notes": ["Our DFT code projects the states on free atoms' orbitals, made orthogonal by Löwdin's method, and our own script averages over energy, so counts and shares are approximate.", "A shell's centre is the mean energy of the middle 80% of its filled states, over all its element's atoms, and its marks are the means around their 10% and 90% points. Its count includes its share of the bonds, so a formally empty shell has one too.", "Energies are from the valence-band top, and states are counted down to −12 eV, or −17 for La 5d, As 4s and As 4p. A shell may have gaps between its marks, so its centre is a mean and needn't be a level. Weight in a distant band can pull a mark far out, and the centre too.", "The shares of the highest filled and the lowest empty state are means over any states that are degenerate with them. Those within 0.3 eV can differ, since a flatter band nearby can outweigh that state.", "The rest of the states lies in shells that aren't named, such as most elements' outer s, or in no orbital, as between the atoms. Most metals' empty p shells aren't projected on, so their neighbours' counts and shares take in part of that weight.", "The d shell of La is wide enough to take in part of the neighbours' states, so its weight in the filled states can be too high.", "The f shell of La is empty in the free atom, so its count is mixed in from other states, and its weight in the filled states depends much on the projection.", "r²SCAN puts the empty f levels of La too low, so their share of the lowest empty states can be too high."], "structure": {"cell": {"a": 9.44}, "sites": [["La", "12a", 0.375, 0, 0.25], ["Cu", "12b", 0.875, 0, 0.25], ["As", "16c", 0.0751, 0.0751, 0.0751]], "relaxed_in": "r²SCAN", "starting_structure": "a calculated one from the Open Quantum Materials Database"}, "values": {"filled_shells": {"La 5d": {"electrons_per_atom": 2.2, "centre_eV": null, "lower_mark_eV": null, "upper_mark_eV": -0.8}, "La 4f": {"electrons_per_atom": 0.2, "centre_eV": -1.82, "lower_mark_eV": -4.7, "upper_mark_eV": -0.4}, "Cu 3d": {"electrons_per_atom": 9.7, "centre_eV": -3.27, "lower_mark_eV": -4.0, "upper_mark_eV": -2.1}, "As 4s": {"electrons_per_atom": 1.6, "centre_eV": -10.48, "lower_mark_eV": -11.0, "upper_mark_eV": -7.5}, "As 4p": {"electrons_per_atom": 3.9, "centre_eV": -2.44, "lower_mark_eV": -4.7, "upper_mark_eV": -0.7}}, "shares_within_0.3_eV_of_the_valence_band_top_percent": {"As 4p": 66, "La 5d": 14, "La 4f": 8, "Cu 3d": 7, "As 4s": 1, "the rest": 4}, "shares_within_0.3_eV_of_the_conduction_band_bottom_percent": {"La 5d": 54, "As 4p": 18, "Cu 3d": 9, "La 4f": 8, "As 4s": 1, "the rest": 11}, "shares_of_the_highest_filled_state_percent": {"As 4p": 66, "La 5d": 18, "La 4f": 8, "Cu 3d": 5, "the rest": 3}, "shares_of_the_lowest_empty_state_percent": {"La 5d": 58, "As 4p": 15, "Cu 3d": 11, "La 4f": 5, "the rest": 11}}, "ground_state": {"method": "r²SCAN", "program": "our DFT code", "energy_above_hull_meV_per_atom": 106, "magnetic_order": "none"}, "notes_on_the_results": {"notes": ["Part of La 5d lies far down, among the s bands, which pull its lower mark down to −8.6 eV, and can pull its centre too, which comes out at −2.88 eV, so neither is given as a value.", "The remaining notes are on the crystal's structure and ground state.", "At its size, the gap in r²SCAN is typically 20 to 40% too narrow, by our tests, and can be under half the real one."]}, "run_times": {"this_property": ["Our DFT code, r²SCAN single point with density of states (20 atoms, 5×5×5 k-mesh, 9×9×9 k-mesh for the density of states): 42 s on 16 vCPUs (AMD EPYC)."]}}